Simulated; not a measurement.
{"formula": "CaRu(BO3)2", "space_group": "R-3", "property": "relaxed structure and formation energy", "method": {"name": "r²SCAN", "program": "dft", "known_error": "On oxides and halides in our tests, it missed measured formation enthalpies by 0.07 eV per atom and volumes by 1% on average. Its competing phases and elements may have used any of our builds. Put on one zero, their energies agreed within 0.13 meV per atom in nine of ten, but about one magnetic run in fifty ended in another state."}, "notes": ["A learned potential took the relaxation's first steps, and DFT finished it. No distortion of lower symmetry was looked for, except any that an order of spins or orbitals brings, so the crystal may be unstable against one.", "The hull is built from a list of measured and predicted phases of these elements, in the same method. Most of those were relaxed by a learned potential and then loosely by DFT, which in a few left the potential's cell as it was.", "In our tests the cohesive energies of 22 transition metals missed by 0.4 eV per atom on average, and a compound carries its elements' errors in proportion.", "The formation energy is relative to fcc Ca, hcp Ru, α-rhombohedral B and O₂ molecules.", "Our list of phases has no other structure of this formula, so none was compared.", "Its gap is called direct or indirect in the zone of the magnetic cell, which is twice as large as the crystal's primitive cell and folds its bands.", "The calculation leaves out spin–orbit coupling, which is strong on Ru, and can change or remove the moments, and with them the order and any gap.", "r²SCAN can choose the wrong magnetic order, or give one to a crystal that really has none."], "caution": "Some of these results are doubtful; see the notes after them.", "structure": {"cell": {"a": 4.806, "c": 15.881}, "sites": [["Ca", "3a", 0, 0, 0], ["Ru", "3b", 0, 0, 0.5], ["B", "6c", 0, 0, 0.2369], ["O", "18f", 0.0333, 0.3013, 0.2403]], "relaxed_in": "r²SCAN", "before_relaxation": {"source": "a calculated one from the Open Quantum Materials Database", "space_group": "R-3", "cell": {"a": 4.835, "c": 15.665}, "sites": [["Ca", "3a", 0, 0, 0], ["Ru", "3b", 0, 0, 0.5], ["B", "6c", 0, 0, 0.2378], ["O", "18f", 0.0327, 0.3004, 0.2413]]}}, "values": {"formation_energy_eV_per_atom": -2.343, "energy_above_hull_meV_per_atom": 69, "cohesive_energy_eV_per_atom": 6.12, "band_gap_eV": 0.53, "gap_is_direct": false, "least_direct_gap_eV": 0.59, "density_g_per_cm3": 4.06, "volume_Å3_per_atom": 10.59, "magnetic_order": "antiferromagnetic", "kind_of_order_is_decided_in_this_method": true, "net_moment_μB_per_formula_unit": 0.0, "dimensions_of_bonding": 3, "is_polar": false, "nearest_neighbours_Å": {"B–O": 1.38, "Ru–O": 2.0, "Ca–O": 2.36}, "neighbours": {"Ca": "6 O at 2.36 Å [CaO₆ octahedron, angles 85 to 95°]", "Ru": "6 O at 2.00 Å [RuO₆ octahedron]", "B": "3 O at 1.38 Å", "O": "1 B at 1.38 Å, 1 Ru at 2.00 Å (B–O–Ru 124°) and 1 Ca at 2.36 Å"}, "shortest_distances_of_other_pairs_Å": {"Ca–Ru": 3.83}, "lowest_mixture_of_other_formulas": [{"formula": "CaB2O4", "space_group": "Pccn", "share_of_atoms": 0.7, "formation_energy_eV_per_atom": -2.935, "structure_is_from": "the Materials Project"}, {"formula": "RuO2", "space_group": "P4_2/mnm", "share_of_atoms": 0.3, "formation_energy_eV_per_atom": -1.193, "structure_is_from": "the Materials Project"}], "energy_above_that_mixture_meV_per_atom": 69}, "notes_on_the_results": {"notes": ["Through its 6 O, Ca shares corners with 6 Ru and 6 B. Through its 6 O, Ru shares corners with 6 Ca and 6 B. Through its 3 O, B shares corners with 3 Ca and 3 Ru.", "In its magnetic order, a distortion strains the crystal by up to 1.1% and shifts atoms by up to 0.02 Å, which is averaged out in the structure that is given. Before that averaging, Ru has 6 O (2 at 1.97 and 4 at 2.01 Å).", "Without a U, the gap in r²SCAN of a compound with moments on an open d shell can be several times too narrow."]}, "run_times": {"relaxation_and_ground_state": ["The learned potential PET-MAD, first guess at the structure, which DFT may not use (10 atoms): 13 s on 4 vCPUs (AMD EPYC).", "r²SCAN single point, 5 runs (10 atoms, spin-polarised): from 8 s (100 k-points, light settings) to 15 s (256 k-points, light settings) on 4 vCPUs (AMD EPYC), summing to 59 s.", "r²SCAN single point, 2 runs (spin-polarised): 11 s (20 atoms, 98 k-points, light settings) and 18 s (10 atoms, 800 k-points) on 16 vCPUs (AMD EPYC).", "r²SCAN relaxation (10 atoms, 432 k-points, spin-polarised, 6 steps): 52 s on 16 vCPUs (AMD EPYC).", "r²SCAN single point, 3 runs (10 atoms, light settings): from 6 s (196 k-points) to 14 s (100 k-points, spin-polarised) on 4 vCPUs (AMD EPYC), summing to 31 s.", "r²SCAN single point, 8 runs (spin-polarised): from 12 s (20 atoms, 100 k-points, light settings) to 59 s (40 atoms, 128 k-points) on 16 vCPUs (AMD EPYC), summing to 3.3 min.", "r²SCAN relaxation, 4 runs (spin-polarised): from 27 s (20 atoms, 90 k-points, 10 steps) to 88 s (40 atoms, 60 k-points, 11 steps) on 16 vCPUs (AMD EPYC), summing to 3.9 min.", "r²SCAN single point with band energies, 2 runs (20 atoms, 256 k-points, spin-polarised): 25 s (bands at 15 k-points) and 41 s (bands at 292 k-points) on 16 vCPUs (AMD EPYC).", "Together these used 2.7 vCPU-hours."]}}